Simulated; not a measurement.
{"formula": "TiSnF6", "space_group": "C2/c", "property": "band gap under pressure", "method": {"name": "r²SCAN, from cells of slightly less and more volume with the shape and atoms relaxed, at 0 K", "program": "dft", "known_error": "In our tests of r²SCAN on nine mostly stiff crystals without moments, the gap's dE/d ln V was on average 1.0 eV from the measured one and its dE/dP 7 meV per GPa, though a soft crystal's error per GPa can be many times that."}, "notes": ["The slopes leave out spin–orbit coupling, which can change them.", "The remaining notes are on the crystal's structure and ground state.", "The gap of a halide in r²SCAN is typically 25 to 35% too narrow, by our tests."], "caution": "Some of these results are doubtful; see the notes after them.", "structure": {"cell": {"a": 9.748, "b": 5.015, "c": 9.907, "beta": 103.46}, "sites": [["Ti", "4c", 0.25, 0.25, 0], ["Sn", "4e", 0, 0.2419, 0.25], ["F", "8f", 0.0925, 0.417, 0.8781], ["F", "8f", 0.1435, 0.0523, 0.4975], ["F", "8f", 0.1868, 0.3753, 0.1545]], "relaxed_in": "r²SCAN", "starting_structure": "a guess, made by putting other elements into another crystal's structure, and relaxing or resizing it with learned potentials"}, "values": {"gap_slope_with_pressure_meV_per_GPa": 5.8, "gap_slope_with_log_volume_eV": -0.09, "least_direct_gap_slope_with_log_volume_eV": -0.27, "hydrostatic_bulk_modulus_GPa": 14.9}, "ground_state": {"method": "r²SCAN", "program": "dft", "energy_above_hull_meV_per_atom": 7, "band_gap_eV": 2.99, "band_gap_with_spin_orbit_eV": 2.99, "magnetic_order": "none"}, "notes_on_the_results": {"notes": ["With 2% less and more volume (steps of 0.02 in ln V), and the shape and atoms relaxed, the pressure changes by +0.33 and −0.27 GPa, which is a bulk modulus of 14.9 GPa. Each 1% of volume changes a by 0.25%, b by 0.34% and c by 0.46%, and the angles too.", "The r²SCAN gap changes by +1 meV when squeezed and by −2 meV when stretched, so dE/d ln V is −0.09 eV and dE/dP is 5.8 meV per GPa.", "The least direct gap changes by +4 meV when squeezed and by −6 meV when stretched, so its dE/d ln V is −0.27 eV and its dE/dP is 17.9 meV per GPa.", "A slope of under 1 eV in the volume is within the method's error, so even its sign is unsure.", "The remaining notes are on the crystal's structure and ground state.", "The crystal lies 7 meV per atom above another structure of this formula, one from our own calculations in space group P-1."]}, "run_times": {"this_property": ["r²SCAN relaxation in a fixed cell, 9 runs (16 atoms, 180 k-points): from 9 s (2 steps) to 21 s (4 steps) on 16 vCPUs (AMD EPYC), summing to 2.1 min.", "r²SCAN single point with band energies (16 atoms, 50 k-points, bands at 35 k-points): 18 s on 4 vCPUs (AMD EPYC).", "r²SCAN single point with band energies, 2 runs (16 atoms, 50 k-points, bands at 50 k-points): 6 to 7 s each on 16 vCPUs (AMD EPYC).", "Together these used 39 vCPU-minutes."]}}